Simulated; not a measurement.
{"conductor": "ZrN (rock salt)", "boundary": "Σ11 (332)[1-10] symmetric tilt boundary", "disorientation_deg": 50.5, "series": ["The resistance of grain boundaries in ZrN (rock salt): symmetric tilt about [1-10]", "The resistance of grain boundaries in ZrN (rock salt): the misorientation of the (113) twin, on other planes through [1-10]", "The resistance of the Σ11 (332)[1-10] symmetric tilt boundary in cubic conductors"], "method": "Landauer transmission at zero bias between two semi-infinite perfect crystals, from plane-wave PAW DFT in our DFT code, in r²SCAN, PBEsol and LAK (the meta-GGA of Lebeda, Aschebrock and Kümmel), all on one structure. The junction's potential comes from a slab of 200 atoms, with about 15 Å or more of each crystal, k-points that span 57 Å or more, Fermi–Dirac occupations at 300 K and no search for lower electronic states. Each crystal's potential comes from a bulk run of its own. The plane waves fade out smoothly around 510 eV in r²SCAN, 480 eV in PBEsol and 570 eV in LAK. The conductance per area, G, is averaged over the electrons' energies at 300 K, with the atoms at rest, and is summed over 214 inequivalent k-points in r²SCAN, which the program refined. With G₁ and G₂ the perfect crystals' ballistic conductances, the specific resistance is 1/G − (1/G₁ + 1/G₂)/2, a formula that takes the arriving electrons' directions to be randomised. 1 fΩ m² is 10⁻¹⁵ Ω m². In r²SCAN, PBEsol and LAK we left out the program's second self-consistent run, at 300 K and on refined k-points.", "structure_found_by": "The clean boundary is flat, ordered and at 0 K. 4,315 trials on interatomic potentials, ranked by the learned potential PET-MAD, proposed its forms, at the crystal's own composition. r²SCAN relaxed the best in a periodic bicrystal, whose boundaries are about 13 Å apart, and this is the lowest that ended soundly, or the simplest that ties with it. It was then set between two perfect crystals at r²SCAN's lattice, which were held at the offset of that bicrystal's grains, and r²SCAN relaxed the 19 Å between them again, in a slab with about 7 Å or more of each.", "tests": "On 15 ordered grain boundaries in 11 conductors, 25 Å of each crystal in the slab changed the resistance by at most 0.5%. Relaxing a region about 10 Å thicker around each of those boundaries changed its resistance by at most 2%. As a second code, SIESTA with TBtrans repeated 200 of our smaller ordered boundaries in PBEsol, on the same structures and by the same formula. Of those, 95 had a guest, and 183 were drawn at random. It gave no result on 2 more. Our DFT code's whole resistance differed from SIESTA's by a median 1.3%, and by at most 20%.", "lab_check": "We found no usable measurement of the resistance of a boundary or fault in such a compound. On elemental metals' clean boundaries this method missed its lab check, as in earlier studies, since real polycrystals resisted up to several times as much.", "doubts": ["Some of these results are doubtful; see the notes after them."], "results": {"r²SCAN": {"specific_resistance_fOhm_m2": 1.47, "conductance_per_fOhm_m2": 0.429, "perfect_crystal's_ballistic_conductance_per_fOhm_m2": 1.16, "percent_of_channels_reflected": 63.0, "program's_estimate_of_the_k_sum's_error_in_the_conductance_percent": 0.6}, "PBEsol": {"specific_resistance_fOhm_m2": 1.37, "conductance_per_fOhm_m2": 0.449, "perfect_crystal's_ballistic_conductance_per_fOhm_m2": 1.16, "percent_of_channels_reflected": 61.4, "program's_estimate_of_the_k_sum's_error_in_the_conductance_percent": 0.6}, "LAK": {"specific_resistance_fOhm_m2": 1.53, "conductance_per_fOhm_m2": 0.4183, "perfect_crystal's_ballistic_conductance_per_fOhm_m2": 1.16, "percent_of_channels_reflected": 63.9, "program's_estimate_of_the_k_sum's_error_in_the_conductance_percent": 0.6}}, "range_across_methods_as_percent_of_their_mean": 10.9, "resistivity_that_one_such_boundary_across_a_line_every_10_nm_would_add_uOhm_cm": {"r²SCAN": 14.7, "PBEsol": 13.7, "LAK": 15.3}, "copper_calculated_likewise": {"boundary": "Σ5 (210)[001] symmetric tilt boundary", "specific_resistance_fOhm_m2": {"r²SCAN": 0.142, "PBEsol": 0.14, "LAK": 0.146}, "this_boundary's_over_that": {"r²SCAN": 10, "PBEsol": 9.8, "LAK": 10}}, "the_boundary": {"about": "In r²SCAN, for the clean boundary in the periodic bicrystal. A bond joins unlike atoms within 2.87 Å. An atom is disturbed if its neighbours lie, as a root mean square, over a tenth of the shortest bond from their places in either grain.", "lattice_constants_A": [4.586, 4.586, 4.586], "energy_J_m2": 1.956, "excess_volume_A3_per_A2": 0.56, "repeat's_area_A2": 49.3, "the_boundary's_plane_is": "a glide plane", "disturbed_atoms_per_nm2": 52.7, "net_bonds_missing_per_nm2": 12.2, "shortest_distances_A": {"bicrystal": {"N–N": 2.62, "N–Zr": 2.13, "Zr–Zr": 2.96}, "bulk": {"N–N": 3.24, "N–Zr": 2.29, "Zr–Zr": 3.24}}}, "its_electrons": {"method": "r²SCAN", "percent_reflected_at_0.15_eV_below_the_Fermi_level_at_it_and_0.15_eV_above": [62, 63, 64]}, "structure": {"repeat_in_the_plane_A": [[3.2427, 0.0, 0.0], [0.0, 15.2097, 0.0]], "lower_crystal": {"fills_the_heights_below_A": 3.211, "vectors_A": [[-3.2427, 0.0, 0.0], [0.0, -15.2097, 0.0], [1.6214, 2.7654, 0.4889]], "atoms_A": [["Zr", 1.621, 4.494, 2.478], ["N", 1.621, 3.802, 6.389]]}, "atoms_between_A": [["N", 1.621, 2.433, 3.449], ["Zr", 1.621, 10.013, 3.462], ["N", 0.0, 5.188, 3.942], ["Zr", 0.0, 12.785, 3.926], ["N", 1.621, 7.943, 4.437], ["Zr", 1.621, 0.361, 4.422], ["N", 0.0, 10.715, 4.914], ["Zr", 0.0, 3.118, 4.922], ["N", 1.621, 13.477, 5.387], ["Zr", 1.621, 5.873, 5.407], ["N", 0.0, 1.048, 5.894], ["Zr", 0.0, 8.652, 5.892], ["N", 1.621, 3.824, 6.425], ["Zr", 1.621, 11.399, 6.37], ["Zr", 0.0, 14.175, 6.82], ["N", 0.0, 6.565, 6.91], ["Zr", 1.621, 1.751, 7.335], ["N", 1.621, 9.331, 7.393], ["N", 0.0, 12.096, 7.83], ["Zr", 0.0, 4.47, 7.928], ["N", 1.621, 14.842, 8.264], ["Zr", 1.621, 7.264, 8.371], ["N", 0.0, 2.44, 8.87], ["Zr", 0.0, 10.058, 8.892], ["Zr", 1.621, 12.769, 9.294], ["N", 1.621, 5.164, 9.339], ["Zr", 0.0, 0.421, 9.724], ["N", 0.0, 7.988, 9.706], ["N", 1.621, 10.773, 10.366], ["Zr", 1.621, 3.094, 10.586], ["N", 0.0, 13.492, 10.692], ["Zr", 0.0, 5.815, 10.86], ["N", 1.621, 0.99, 10.976], ["Zr", 1.621, 8.659, 11.285], ["Zr", 0.0, 11.532, 11.873], ["Zr", 1.621, 14.273, 12.071], ["N", 1.621, 4.769, 12.215], ["N", 0.0, 7.515, 12.293], ["N", 0.0, 15.119, 13.262], ["N", 1.621, 12.374, 13.34], ["Zr", 1.621, 6.668, 13.484], ["Zr", 0.0, 3.927, 13.681], ["Zr", 1.621, 1.055, 14.27], ["N", 1.621, 8.595, 14.578], ["Zr", 0.0, 13.42, 14.695], ["N", 0.0, 5.888, 14.862], ["Zr", 1.621, 10.699, 14.969], ["N", 1.621, 3.168, 15.189], ["N", 0.0, 0.383, 15.848], ["Zr", 0.0, 8.026, 15.83], ["N", 1.621, 12.768, 16.216], ["Zr", 1.621, 5.164, 16.26], ["Zr", 0.0, 2.453, 16.662], ["N", 0.0, 10.045, 16.685], ["Zr", 1.621, 14.869, 17.184], ["N", 1.621, 7.237, 17.29], ["Zr", 0.0, 12.075, 17.627], ["N", 0.0, 4.492, 17.725], ["N", 1.621, 1.726, 18.161], ["Zr", 1.621, 9.356, 18.22], ["N", 0.0, 14.17, 18.645], ["Zr", 0.0, 6.57, 18.735], ["N", 1.621, 11.429, 19.129], ["Zr", 1.621, 3.794, 19.185], ["N", 0.0, 8.652, 19.66], ["Zr", 0.0, 1.048, 19.663], ["N", 1.621, 5.873, 20.168], ["Zr", 1.621, 13.478, 20.148], ["N", 0.0, 3.11, 20.641], ["Zr", 0.0, 10.722, 20.632], ["N", 1.621, 0.338, 21.117], ["Zr", 1.621, 7.966, 21.133], ["N", 0.0, 12.793, 21.613], ["Zr", 0.0, 5.18, 21.628], ["N", 1.621, 10.038, 22.105], ["Zr", 1.621, 2.408, 22.092]], "upper_crystal": {"fills_the_heights_above_A": 22.343, "vectors_A": [[3.2427, 0.0, 0.0], [0.0, 15.2097, 0.0], [-1.6214, -2.7654, 0.4889]], "atoms_A": [["Zr", 1.621, 10.716, 15.255], ["N", 1.621, 11.407, 19.166]]}}, "notes_on_the_results": {"doubts": ["Few or none of the search's random starts led straight to this form, so a lower one may well exist.", "In the transmission's longer slab r²SCAN leaves a force of 0.19 eV/Å on a relaxed atom."]}, "run_times": ["r²SCAN relaxation between two leads, in our DFT code (132 atoms): 160 s on 32 vCPUs (AMD EPYC 9755).", "r²SCAN transmission in our DFT code (200 atoms): 1,220 s on 32 vCPUs (AMD EPYC 9755).", "PBEsol transmission in our DFT code (200 atoms): 1,206 s on 32 vCPUs (Intel Xeon).", "LAK transmission in our DFT code (200 atoms): 3,713 s on 32 vCPUs (Intel Xeon)."]}